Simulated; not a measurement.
{"formula": "BiCuOSe", "space_group": "P4/nmm", "property": "point defect", "of": {"defect": "Se vacancy"}, "method": {"name": "r²SCAN supercell at one k-point, searched from several starting structures in PBEsol, corrected for its size, and set against HSE06's band edges", "program": "VASP 6.6.1, with our DFT code for the band edges and the permittivity, and pydefect 0.10.1 for the correction", "known_error": "Seven anion vacancies' levels were 0.6 eV from measured ones on average; formation energies were 0.5 eV off for Schottky and Frenkel pairs, nearly all in halides, and a like calculation of neutral oxygen vacancies was 0.8 eV off."}, "notes": ["Charges from +2 to 0 were calculated, in a supercell of 64 atoms whose images lie 11.1 Å apart. There, at one mean-value k-point, away from Γ, VASP relaxed six defect structures with PBEsol, and then, with r²SCAN, the best at each charge that the defect held. A relaxation stops, often at its first step in the second functional, once it is predicted to gain under 4 meV more in the first or 8 meV in the second, and that gain is counted. One that runs out of steps may have up to 50 meV left. The size correction (after Kumagai and Oba) uses a static permittivity of 40 to 136 by axis.", "O₂ is taken as no richer than at 1000 K and 1 bar, and all else is at 0 K.", "The remaining notes are on the crystal's structure and ground state.", "The ground state's two gaps alone don't show whether spin–orbit coupling has inverted the bands.", "r²SCAN puts Cu's and Ag's filled d levels too high, so such a compound's gap is typically 0.6 to 1.1 eV too narrow, and can close.", "With spin–orbit coupling a gap in r²SCAN is usually too narrow, unless the bands are inverted, so it needn't be nearer the real one than the gap without."], "caution": "Some of these results are doubtful; see the notes after them.", "values": {"host_band_gap_eV": 1.13, "stable_charges": [2, 0], "further_charges_may_be_stable": true, "transition_levels": [{"charges": "+2/0", "above_valence_band_eV": 0.75, "below_conduction_band_eV": 0.38}], "formation_energy_with_fermi_level_at_valence_band_top_eV": {"+2": 0.58, "0": 2.07}, "formation_energy_with_fermi_level_in_mid_gap_eV": 1.71, "growth_for_these_energies": {"favours_the_defect": "most", "chemical_potentials_from_elements_at_0_K_eV": {"Se": -0.54}, "in_equilibrium_with": ["elemental Cu", "solid Bi₂O₂Se from the Materials Project"]}, "opposite_growth": {"chemical_potentials_from_elements_at_0_K_eV": {"Se": -0.28}, "in_equilibrium_with": ["solid Cu₃Se₂ from the Materials Project", "solid Bi₂O₂Se from the Materials Project"], "adds_to_formation_energy_eV": 0.26}}, "structure": {"origin_choice": 2, "cell": {"a": 3.916, "c": 9.035}, "sites": [["Bi", "2c", 0.25, 0.25, 0.3612], ["Cu", "2a", 0.75, 0.25, 0], ["O", "2b", 0.75, 0.25, 0.5], ["Se", "2c", 0.25, 0.25, 0.8276]], "relaxed_in": "r²SCAN", "starting_structure": "a calculated one from the Materials Project"}, "ground_state": {"method": "r²SCAN", "program": "our DFT code", "energy_above_hull_meV_per_atom": 0, "magnetic_order": "none"}, "notes_on_the_results": {"notes": ["Aligned by the mean electrostatic potential, HSE06's valence-band top lies 0.55 eV below r²SCAN's, and its conduction-band bottom 0.05 eV above r²SCAN's, whose gap is 0.54 eV with the supercell's settings. These values leave out spin–orbit coupling, which narrows the ground state's gap by 0.35 eV. Unless it is said below, a deep level stays put while those edges move, so its depth changes by that edge's shift.", "The level (+2/0) takes more than one electron at once (negative U), and there the charge +1 lies 0.38 eV higher by a hydrogen-like estimate.", "At a charge of +2, its 4 nearest Cu (at first 2.50 Å away) move about 0.65 Å outwards. At a charge of 0, its 4 nearest Cu (at first 2.50 Å away) move about 0.35 Å inwards.", "No run was made at a negative charge, since the search stops where PBEsol shows no level of the defect's own for more electrons, so such a state isn't ruled out."]}, "run_times": {"this_property": ["Our DFT code, r²SCAN single point (8 atoms, 64 k-points): 7 s on 4 vCPUs (Intel Xeon).", "Our DFT code, r²SCAN single point (8 atoms, 256 k-points): 6 s on 4 vCPUs (Intel Xeon).", "Our DFT code, HSE06 single point with band energies (8 atoms, 147 k-points, bands at 6 k-points): 1.7 min on 16 vCPUs (Intel Xeon).", "Our DFT code, r²SCAN single point with band energies (8 atoms, 128 k-points, bands at 4 k-points): 8 s on 4 vCPUs (Intel Xeon).", "Our DFT code, r²SCAN DFPT Γ-point phonons, permittivity and Born charges with their ground state (8 atoms, 256 k-points, 1,014-point k-mesh for the density and further k-points of its own for the field's response): 2.1 min on 4 vCPUs (AMD EPYC 9R45).", "Our DFT code, r²SCAN DFPT Γ-point phonons with their ground state (8 atoms, 1,152 k-points): 6 s on one H100 GPU.", "pydefect, finite-size charge corrections, 6 runs: 2 to 4 s each on 4 vCPUs (AMD EPYC), summing to 18 s.", "Its runs, timed or not, include those on the perfect crystal, and any on an element, but not those behind its hull of competing phases."]}}